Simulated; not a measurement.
{"formula": "NaLiTa2Se4", "space_group": "P-3m1", "property": "spin–orbit splittings at the band edges", "method": {"name": "r²SCAN with spin–orbit coupling", "program": "dft", "known_error": "In our tests on 11 semiconductors with no atom heavier than tellurium, r²SCAN's split-off energies were typically 5% under the measured ones (in Carrier and Wei, arXiv:cond-mat/0403409), while its gaps are usually too narrow, and its spin splittings have had only one test against measurement (Sakano et al., arXiv:1205.3005)."}, "notes": ["The bands, and so the gap, were made self-consistent with spin–orbit coupling, with no atom moved.", "The crystal has an inversion, which with time reversal keeps every level twofold, so no band's spins are split.", "Coordinates of k are in the reciprocal axes of the conventional cell."], "structure": {"cell": {"a": 3.52, "c": 14.232}, "sites": [["Na", "1a", 0, 0, 0], ["Li", "1b", 0, 0, 0.5], ["Ta", "2c", 0, 0, 0.2623], ["Se", "2d", "1/3", "2/3", 0.1466], ["Se", "2d", "1/3", "2/3", 0.3784]], "relaxed_in": "r²SCAN", "starting_structure": "a calculated one from the Open Quantum Materials Database"}, "values": {"r²SCAN_gap_without_the_coupling_eV": 0.72, "r²SCAN_gap_with_the_coupling_eV": 0.69, "valence_top_at": "Γ", "conduction_bottom_at": "near k = (0.17, 0.17, 0)", "valence_spin_splitting_meV": 0, "valence_spin_splitting_coefficient_α_eV_Å": 0, "conduction_spin_splitting_meV": 0, "conduction_spin_splitting_coefficient_α_eV_Å": 0}, "ground_state": {"method": "r²SCAN", "program": "dft", "energy_above_hull_meV_per_atom": 1, "magnetic_order": "none"}, "notes_on_the_results": {"notes": ["Without the coupling, neither edge is a threefold level that lies clear of the other bands, so no split-off energy is given.", "The remaining notes are on the crystal's structure and ground state.", "At its size, the gap in r²SCAN is typically 20 to 40% too narrow, by our tests, and can be under half the real one."]}, "run_times": {"this_property": ["r²SCAN+SOC single point with band energies (8 atoms, 144 k-points, with a search for the band edges over many further k-points): 21 s on 16 vCPUs (Intel Xeon)."]}}